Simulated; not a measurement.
{"formula": "Ba3Y4O9", "space_group": "R32", "property": "point defect", "of": {"defect": "O vacancy", "site": ["O", "18f", 0.0138, 0.5694, 0.4437]}, "method": {"name": "r²SCAN supercell at one k-point, searched from several starting structures in PBEsol, corrected for its size, and set against HSE06's band edges", "program": "VASP 6.6.1, with our DFT code for the band edges and the permittivity, and pydefect 0.10.1 for the correction", "known_error": "Seven anion vacancies' levels were 0.6 eV from measured ones on average; formation energies were 0.5 eV off for Schottky and Frenkel pairs, nearly all in halides, and a like calculation of neutral oxygen vacancies was 0.8 eV off."}, "notes": ["The remaining notes are on the crystal's structure and ground state.", "The gap in r²SCAN is typically 20 to 30% too narrow, by our tests."], "caution": "Some of these results are doubtful; see the notes after them.", "values": {"stable_charges": null, "transition_levels": null, "formation_energy_with_fermi_level_at_valence_band_top_eV": null, "formation_energy_with_fermi_level_in_mid_gap_eV": null}, "structure": {"cell": {"a": 6.096, "c": 25.438}, "sites": [["Ba", "3a", 0, 0, 0], ["Ba", "6c", 0, 0, 0.4169], ["Y", "6c", 0, 0, 0.1565], ["Y", "6c", 0, 0, 0.2819], ["O", "9d", 0.4357, 0, 0], ["O", "18f", 0.0138, 0.5694, 0.4437]], "relaxed_in": "r²SCAN", "starting_structure": "a calculated one from the Materials Project"}, "ground_state": {"method": "r²SCAN", "program": "our DFT code", "energy_above_hull_meV_per_atom": 24, "magnetic_order": "none"}, "notes_on_the_results": {"notes": ["Charges from +2 to −2 were calculated, in a supercell of 64 atoms whose images lie 11.0 Å apart. There, at one mean-value k-point, away from Γ, VASP relaxed 13 defect structures with PBEsol, and then, with r²SCAN, the best at each charge that the defect held. A relaxation stops, often at its first step in the second functional, once it is predicted to gain under 4 meV more in the first or 8 meV in the second, and that gain is counted. One that runs out of steps may have up to 50 meV left. The size correction (after Kumagai and Oba) uses a static permittivity taken as 20 to 93 by axis. In our DFT code's perturbation theory with r²SCAN a polar vibration is too near zero in frequency to fix the permittivity, and that vibration is taken as real and very soft. Of two sites it is on the one that is lowest at a charge of +2, by 0.46 eV in PBEsol. Its other charges were started only there, and on another site its levels may differ.", "The band edges are HSE06's, by our DFT code, 4.8 eV apart. Aligned by the mean electrostatic potential, HSE06's valence-band top lies 0.74 eV below r²SCAN's, and its conduction-band bottom 0.20 eV above r²SCAN's, whose gap is 3.85 eV with the supercell's settings. Unless it is said below, a deep level stays put while those edges move, so its depth changes by that edge's shift.", "The defect's levels aren't settled, since at a charge of +1 and 0 the whole cell rearranged. Started from the same rearrangement, the perfect supercell falls by 0.74 eV in PBEsol, so at the search's rough settings the crystal itself isn't stable.", "The study goes on without counting those runs of the defect, so none of the numbers below is settled. As the Fermi level rises through the gap, the defect's charge goes from +2 to +1, then 0, then −1. (+2/+1) lies 3.29 eV above the valence-band top and 1.51 eV below the conduction-band bottom. (+1/0) lies 3.99 eV above the valence-band top and 0.80 eV below the conduction-band bottom. (0/−1) lies 4.40 eV above the valence-band top and 0.39 eV below the conduction-band bottom.", "At a charge of +2, its 3 nearest Y (at first 2.21 to 2.42 Å away) move by 0.1 to 0.4 Å outwards. At a charge of +1, with one unpaired electron and 48% of the atoms' spin on two Y, its 3 nearest Y (at first 2.21 to 2.42 Å away) move about 0.1 Å outwards. At a charge of 0, its 3 nearest Y (at first 2.21 to 2.42 Å away) move about 0.05 Å outwards. At a charge of −1, with one unpaired electron and 56% of the atoms' spin on three Ba and two Y, its 3 nearest Y (at first 2.21 to 2.42 Å away) move about 0.05 Å outwards.", "Formation energy, not settled: −1.54 eV with the Fermi level in mid-gap (−6.33 eV at the valence-band top and 0.56 eV at the conduction-band bottom), under the conditions of growth that favour the defect most, with a chemical potential, counted from the element at 0 K, of −5.46 eV for O, in equilibrium with solid BaY₂O₄ from the Materials Project and solid Ba₂O from our own calculations. Under the conditions that favour it least, it costs 4.36 eV more. Where the energy is below zero, the defect would form until it had moved the Fermi level. These energies put the crystal 24 meV per atom above its competing phases of other formulas, which is within the functional's error, so it is taken as level with them, which narrows the chemical potentials' range or fixes them.", "At a charge of +1 the defect can capture a hole from the valence-band top, which frees 3.29 eV. Its luminescence isn't settled, since its levels aren't, so these numbers are only for information. The atoms then move, by 5.3 amu^½ Å in mass-weighted distance, and give 1.08 eV to phonons, so the emission peaks at 2.21 eV. Of that relaxation, 0.39 eV is the correction for the cell's size, mostly for the ions' polarisation beyond it. The motion and its forces are only those within the cell. By the forces that set off that motion, the phonons' mean energy is 41 meV, and so the Huang–Rhys factor is 26. That makes the band 0.49 eV wide at half its height in the cold, and 0.61 eV at 300 K. The two states' parabolas cross 1.1 eV up, which is the classical barrier to capture without light. Any error in HSE06's gap passes into these energies.", "At a charge of +1 and 0 at least one starting structure didn't settle, or rearranged the whole cell, and is left out. It didn't settle on every site, so a lower one may have been missed.", "These further numbers aren't settled. States at a charge of +1 and 0 aren't counted, since the whole cell rearranged. If they are counted, then by r²SCAN's own states, at +2, +1, 0 and −1, (+2/+1) lies 2.16 eV below the conduction-band bottom, and (+1/0) lies 0.82 eV below the conduction-band bottom. A rearranged cell's energy may include the 0.74 eV that the perfect supercell gains too.", "The remaining notes are on the crystal's structure and ground state.", "The crystal's relaxation began in space group R3 with 16 atoms in the primitive cell, and ended within 0.03 Å of the higher symmetry of space group R32."]}, "run_times": {"this_property": ["Our DFT code, r²SCAN single point (16 atoms, 32 k-points): 9 s on 4 vCPUs (AMD EPYC).", "Our DFT code, r²SCAN single point (16 atoms, 196 k-points): 8 s on 16 vCPUs (AMD EPYC).", "Our DFT code, HSE06 single point with band energies (16 atoms, 25 k-points, bands at 4 k-points): 57 s on 16 vCPUs (AMD EPYC).", "Our DFT code, r²SCAN single point with band energies (16 atoms, 81 k-points, bands at 4 k-points): 21 s on 4 vCPUs (AMD EPYC).", "Our DFT code, r²SCAN DFPT Γ-point phonons, permittivity and Born charges with their ground state (16 atoms, 32 k-points, further k-points of its own for the field's response): 25 s on 16 vCPUs (AMD EPYC).", "pydefect, finite-size charge corrections, 16 runs: 2 to 4 s each on 4 vCPUs, summing to 40 s.", "Its runs, timed or not, include those on the perfect crystal, and any on an element, but not those behind its hull of competing phases."]}}